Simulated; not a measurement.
{"subject": "Segregation of Cl in place of Si to the coincidence interface of B20 CoSi(001) with TiN(001)", "series": ["Guests in place of Si at the coincidence interface of B20 CoSi(001) with TiN(001), in which the guest changes", "Cl in place of Si at the interfaces of CoSi (B20), in which the other material or the faces that meet changes"], "method": "Plane-wave PAW r²SCAN, at a cutoff of 510 eV, with no spin–orbit coupling, zero-point energy or entropy. The periodic cell has 168 sites and one guest for every 0.77 nm² of the interface, 8.8 Å from its images. Its size is fixed, and its second interface, whose atoms are held, is 13.8 Å away across the CoSi. The learned potential PET-MAD proposed forms at the interface from 61 starts. r²SCAN relaxed 7 of those forms, mostly the likeliest to be lowest. The perfect crystal, in a cell of 128 sites, was searched likewise. Throughout, the perfect crystal included, the guest replaces one Si atom. It may prefer another sort of site, which isn't compared here. A guest beside a vacancy wasn't tried, and a large one may lie lower there. Nor was it tried on the sites of the TiN or inside that, where it may lie lower. Relaxations ran to 0.015 eV/Å, looser than the program's default, on 5 k-points with a Gaussian smearing of 0.25 eV. Each energy is a single point on 33 k-points, at a smearing of 0.15 eV, with a search for lower electronic states, extrapolated to no smearing. In those the program solves a few k-points and interpolates to the rest, which isn't its default, and the search's trials take a coarser mesh. The other cells' meshes are about as dense. The other methods are such single points on r²SCAN's lowest structures, scaled to their own volume of CoSi: PBEsol (480 eV, lengths × 1.0007) and RPBE (480 eV, lengths × 1.0174). Neighbours are an element's atoms up to 1.25 times as far as its nearest. A segregation energy is a form's energy less that of the guest's lowest form in the perfect crystal, so a negative one means that the interface binds it. Whether the guest would dissolve or precipitate isn't tested.", "known_errors": "In our tests on 6 cases at interfaces, twice the area moved the lowest segregation energy by 0.04 eV on average (8% of the mean size, and at most 0.11 eV), and the change in the work of separation by 0.07 eV on average (8% of the mean size, and at most 0.18 eV). Harder searches on other potentials found a form over 0.05 eV lower, in the bulk or at the interface, in none of 20 random cases, and on the faces in 4 of 20. None of those tests had a compound wire or SiO2. ", "lab_check": "Too few measurements could be compared to pass or fail our segregation energies at interfaces. Against the only one, a loosely measured enthalpy at Al's interface with Al₂O₃, r²SCAN bound the guest too weakly, by 57% of the measured size.", "clean_interface": {"method": "r²SCAN", "surface_cells_of_wire_and_partner": [4, 9], "angle_between_their_shortest_lattice_vectors_deg": 0.0, "wire_strain_percent": 0, "partner_principal_strains_percent": [-2.4, -2.4], "wire_thickness_A": 13.8, "partner_thickness_A": 9.1, "wire_atoms_in_a_full_layer": 16, "wire_atoms_added_at_the_interface": 0, "wires_outer_layers": [{"atoms": 16, "spacing_from_the_partners_first_layer_A": 2.68}], "pairs_across_the_interface": {"Co-N": {"shortest_A": 2.12, "within_2.36_A": {"pairs_per_nm2": 2.6, "mean_A": 2.17}}, "Co-Ti": {"shortest_A": 2.52, "within_3.43_A": {"pairs_per_nm2": 20.8, "mean_A": 2.92}}, "Si-N": {"shortest_A": 2.31}, "Si-Ti": {"shortest_A": 2.54, "within_3.25_A": {"pairs_per_nm2": 14.3, "mean_A": 2.78}}}, "work_of_separation_J_m2": 1.19, "work_of_parting_one_layer_within_the_wire_J_m2": 2.92, "doubts": ["Some of these results are doubtful; see the notes after them."], "found_by": "learned potentials' searches over translations and the number of the wire's formula units, with the lowest forms relaxed in r²SCAN. The orientation and termination were chosen, and the interface was kept sharp.", "notes_on_the_results": {"doubts": ["It has an electronic state 0.11 eV a cell below the one in which it was relaxed."]}}, "doubts": ["Some of these results are doubtful; see the notes after them."], "in_the_perfect_crystal": [{"form": "in place of Si", "r²SCAN": {"site_without_the_guest": {"neighbours": "7 Co at a mean 2.35 Å and 6 Si at a mean 2.71 Å", "Voronoi_volume_A3": 10.6}, "guest_to_neighbours_A": {"Co": [2.16, 2.16, 2.16, 2.56, 2.56, 2.56, 2.68], "Si": [2.73, 2.73, 2.73, 2.9, 2.9, 2.9]}, "guest_Voronoi_volume_A3": 11.2, "largest_move_of_the_host_A": 0.11, "guest_Bader_charge_e": -0.56}}], "at_the_interface": [{"form": "in place of Si, 0.8 Å from the plane", "such_places_per_nm2": 1.3, "r²SCAN": {"site_without_the_guest": {"neighbours": "5 Co at a mean 2.33 Å, 2 Ti at a mean 2.71 Å, 3 Si at a mean 2.60 Å and 2 N at a mean 2.99 Å", "Voronoi_volume_A3": 11.7}, "guest_off_that_site_A": 0.86, "guest_to_neighbours_A": {"Co": [2.12, 2.31, 2.34], "Ti": [2.31], "N": [2.73, 2.74, 3.36, 3.37]}, "guest_Voronoi_volume_A3": 13.9, "largest_move_of_the_host_A": 0.59, "guest_Bader_charge_e": -0.65, "segregation_energy_eV": -3.22}}, {"form": "in place of Si, 1.0 Å from the plane (the roomiest site)", "such_places_per_nm2": 1.3, "r²SCAN": {"site_without_the_guest": {"neighbours": "6 Co at a mean 2.40 Å and 5 Si at a mean 2.74 Å", "Voronoi_volume_A3": 12.5}, "guest_off_that_site_A": 0.93, "guest_to_neighbours_A": {"Co": [2.16, 2.16], "Ti": [2.54, 2.66], "Si": [2.62, 3.1, 3.14], "N": [2.68, 2.9]}, "guest_Voronoi_volume_A3": 14.0, "largest_move_of_the_host_A": 0.3, "guest_Bader_charge_e": -0.66, "segregation_energy_eV": -2.98}}, {"form": "in place of Si, 0.9 Å from the plane", "such_places_per_nm2": 1.3, "r²SCAN": {"site_without_the_guest": {"neighbours": "6 Co at a mean 2.39 Å, 5 Si at a mean 2.74 Å and 2 N at a mean 3.46 Å", "Voronoi_volume_A3": 12.4}, "guest_off_that_site_A": 1.14, "guest_to_neighbours_A": {"Co": [2.15, 2.19], "Ti": [2.46, 2.73], "N": [2.61, 2.88], "Si": [2.65, 3.06, 3.2, 3.26, 3.3]}, "guest_Voronoi_volume_A3": 14.4, "largest_move_of_the_host_A": 0.56, "guest_Bader_charge_e": -0.62, "segregation_energy_eV": -2.93}}, {"form": "in place of Si, 1.3 Å from the plane", "such_places_per_nm2": 1.3, "r²SCAN": {"site_without_the_guest": {"neighbours": "5 Co at a mean 2.30 Å, 3 Si at a mean 2.57 Å and 1 Ti at a mean 2.57 Å", "Voronoi_volume_A3": 11.8}, "guest_off_that_site_A": 0.52, "guest_to_neighbours_A": {"Co": [2.17, 2.21, 2.48, 2.49], "Ti": [2.4], "Si": [2.86, 2.89, 2.97], "N": [2.88, 2.93, 3.13, 3.35]}, "guest_Voronoi_volume_A3": 13.3, "largest_move_of_the_host_A": 0.35, "guest_Bader_charge_e": -0.66, "segregation_energy_eV": -2.89}}, {"form": "in place of Si, 1.0 Å from the plane", "such_places_per_nm2": 1.3, "r²SCAN": {"site_without_the_guest": {"neighbours": "6 Co at a mean 2.35 Å, 5 Si at a mean 2.72 Å and 1 Ti at a mean 2.71 Å", "Voronoi_volume_A3": 11.4}, "guest_off_that_site_A": 1.02, "guest_to_neighbours_A": {"Co": [2.22, 2.3, 2.38], "Ti": [2.4], "Si": [2.61, 2.94, 3.2], "N": [2.96, 2.97, 3.19, 3.27]}, "guest_Voronoi_volume_A3": 14.2, "largest_move_of_the_host_A": 0.71, "guest_Bader_charge_e": -0.66, "segregation_energy_eV": -2.81}}, {"form": "in place of Si, 1.1 Å from the plane", "such_places_per_nm2": 1.3, "r²SCAN": {"site_without_the_guest": {"neighbours": "5 Co at a mean 2.40 Å, 3 Si at a mean 2.66 Å, 2 Ti at a mean 2.71 Å and 2 N at a mean 2.88 Å", "Voronoi_volume_A3": 12.3}, "guest_off_that_site_A": 0.4, "guest_to_neighbours_A": {"Co": [2.25, 2.25, 2.46, 2.66], "Ti": [2.47, 2.85], "N": [2.71, 2.83], "Si": [2.71, 2.99, 3.05]}, "guest_Voronoi_volume_A3": 13.3, "largest_move_of_the_host_A": 0.27, "guest_Bader_charge_e": -0.67, "segregation_energy_eV": -2.72}}, {"form": "in place of Si, 3.4 Å from the plane (the tightest site)", "such_places_per_nm2": 1.3, "r²SCAN": {"site_without_the_guest": {"neighbours": "7 Co at a mean 2.33 Å and 6 Si at a mean 2.72 Å", "Voronoi_volume_A3": 10.4}, "guest_to_neighbours_A": {"Co": [2.15, 2.2, 2.21, 2.37, 2.52, 2.56, 2.61], "Si": [2.67, 2.78, 2.8, 2.81, 2.93, 2.99]}, "guest_Voronoi_volume_A3": 11.1, "largest_move_of_the_host_A": 0.15, "guest_Bader_charge_e": -0.6, "segregation_energy_eV": -0.24}}], "lowest_form": {"segregation_energy_eV": {"r²SCAN": -3.22, "PBEsol": -2.76, "RPBE": -2.89}, "agreement": "The methods agree on the sign. In r²SCAN, PBEsol and RPBE the interface binds the guest. They span 0.46 eV, or 14% of the largest."}, "cohesion": {"method": "The cell is parted between its two materials by 13 Å of vacuum, with a dipole correction, and relaxed. The change in the work of separation is the guest's energy on the faces less that in its lowest form at the interface (Rice and Wang's measure), so a positive one strengthens it and a negative one embrittles it. This is ideal brittle parting, with no plasticity, and it matters only as far as the guest gathers there. r²SCAN relaxed 3 of the potential's forms on the faces. The two materials stay joined at the cell's second interface.", "lab_check": "This sort missed its lab check, of the sign of a guest's effect on adhesion. With the guest in the lowest form that counted on either face, r²SCAN (in some cases r²SCAN+rVV10) had the right sign in 12 of 13 cases where it lowers a measured adhesion, and in 6 of 11 where it raises one (3 of 11 before we found values on oxides' faces unsound, and stopped counting them). With the guest kept on the wire's face those were 9 of 13 and 9 of 11. Most of the measurements are loose, and a bare face can be far more reactive than a real one.", "doubts": ["Some of these results are doubtful; see the notes after them."], "with_the_guest_on_the_face_of_the_wire": {"form": "in place of Si, 1.1 Å beyond the outermost plane of the face of CoSi", "r²SCAN": {"site_without_the_guest": {"neighbours": "5 Co at a mean 2.35 Å and 3 Si at a mean 2.65 Å"}, "guest_off_that_site_A": 1.49, "guest_to_neighbours_A": {"Co": [2.29, 2.38, 2.52]}, "largest_move_of_the_host_A": 0.1, "guest_Bader_charge_e": -0.57, "change_in_work_function_eV": 0.11, "segregation_energy_eV": -5.31}, "change_in_work_of_separation_eV_per_guest": {"r²SCAN": -2.1, "PBEsol": -1.69, "RPBE": -1.85}, "at_this_coverage": {"r²SCAN": {"J_m2": -0.44, "percent_of_the_clean_work": -36.8}}, "agreement": "The methods agree on the sign. In r²SCAN, PBEsol and RPBE it lowers the work of separation of the interface. They span 0.41 eV, or 20% of the largest."}, "with_the_guest_on_the_face_of_the_other_material": {"form": "2.4 Å beyond the outermost plane of the face of TiN, with one Si site left empty on the other face", "r²SCAN": {"site_without_the_guest": {"neighbours": "5 Co at a mean 2.35 Å and 3 Si at a mean 2.65 Å"}, "guest_to_neighbours_A": {"Ti": [2.33]}, "largest_move_of_the_host_A": 0.3, "guest_Bader_charge_e": -0.7, "change_in_work_function_eV": 1.31, "segregation_energy_eV": -5.23}, "change_in_work_of_separation_eV_per_guest": {"r²SCAN": -2.01, "PBEsol": -1.09, "RPBE": -1.77}, "at_this_coverage": {"r²SCAN": {"J_m2": -0.42, "percent_of_the_clean_work": -35.2}}, "agreement": "The methods agree on the sign. In r²SCAN, PBEsol and RPBE it lowers the work of this parting, which isn't the easiest. They span 0.92 eV, or 46% of the largest."}, "notes_on_the_results": {"doubts": ["In r²SCAN and RPBE, on the faces, the cell without the guest is magnetic, which may be an artefact."]}}, "structure": {"about": "The lowest form at the interface, relaxed in r²SCAN, in Å, from the guest outwards. The interface is normal to z.", "cell": [[8.764, 0.0, 0.0], [0.0, 8.764, 0.0], [0.374, -0.217, 22.942]], "atoms": "Cl 0.00 0.00 0.00; Co 1.56 0.00 -1.43; Co 0.25 2.24 -0.51; Ti 0.78 -0.02 2.17; Co 0.25 -2.28 -0.48; N -0.78 1.48 2.16; N -0.76 -1.51 2.16; Co -0.66 0.96 -2.68; Si 0.18 -1.30 -2.65; Ti -2.18 -0.01 2.11; Si -1.97 -2.09 -1.15; Si -1.97 2.20 -1.21; Co -2.91 0.01 -1.40; N 2.20 1.44 2.09; N 2.20 -1.48 2.08; Si 2.46 -2.16 -1.02; Si 2.45 2.31 -1.08; Ti 0.73 2.89 1.95; Ti 0.74 -2.93 1.92; Si 3.71 0.04 -0.59; Ti -2.17 2.89 1.46; Si 1.57 0.93 -3.46; Ti -2.15 -2.95 1.54; Si 0.21 3.10 -2.62; Co -1.93 -1.24 -3.47; Ti 3.69 -0.04 2.01; N 0.73 -0.02 4.18; N -3.63 -1.53 1.85; Co -0.66 -3.46 -2.57; N -3.60 1.47 2.00; Si -0.57 4.38 -0.36; Co 2.48 -1.24 -3.48; Ti -0.75 1.47 4.17; Ti -0.74 -1.53 4.17; Si -2.80 0.92 -3.43; Co -4.09 -2.04 -0.18; Co 3.68 1.01 -2.62; Co -4.10 2.15 -0.35; N -2.19 -0.03 4.14; Co 1.56 -4.36 -1.29; N -0.74 4.34 2.02; Si -0.62 0.08 -4.81; Ti 2.21 -1.50 4.16; Ti 2.21 1.45 4.20; Co -1.94 3.16 -3.46; Si 1.59 -3.45 -3.38; Ti 3.67 2.91 1.97; Si -4.19 -1.30 -2.59; N 0.73 2.90 4.13; Ti 3.64 -2.99 1.99; N 0.73 -2.95 4.13; Co 0.25 -2.16 -4.75; Co 0.25 2.26 -4.77; N 2.16 4.35 2.08; Co 2.47 3.17 -3.46; Co -2.78 -4.37 -1.18; N 3.68 -0.03 4.13; N -2.18 -2.95 4.17; Si -2.80 -3.48 -3.36; N -2.18 2.90 4.26; Co 3.75 -3.42 -2.50; Ti -3.62 -1.52 4.10; Ti -3.63 1.46 4.16; Si -4.15 3.11 -2.54; Si 3.85 -4.34 -0.35; Co 1.53 0.04 -5.65; N -3.54 4.33 2.13; Si 3.77 0.09 -4.79; Ti -0.74 -4.41 4.18; N 3.68 2.91 4.14; N 3.68 -2.96 4.11; Si -1.99 -2.12 -5.59; Co -2.86 0.04 -5.64; Ti 0.76 -0.03 6.29; Si -1.99 2.28 -5.60; Si 2.40 -2.12 -5.60; Ti 2.21 -4.40 4.16; Si -0.61 -4.29 -4.79; Si 2.40 2.29 -5.60; N -0.73 -1.49 6.33; N -0.73 1.44 6.38; Co -4.13 -2.17 -4.72; Co -4.13 2.25 -4.73; Ti -2.21 -0.03 6.30; N 2.21 1.44 6.31; N 2.21 -1.48 6.33; Ti 0.72 2.90 6.29; Ti 0.75 -2.94 6.30; Co -0.67 0.96 -6.92; Ti -3.60 -4.41 4.11; Si 0.21 -1.29 -6.97; Ti 3.69 -0.05 6.29; Co 1.53 4.42 -5.64; Ti -2.21 -2.94 6.36; Ti -2.18 2.90 6.40; N -3.64 -1.48 6.23; Si 3.77 -4.29 -4.77; N -3.64 1.45 6.35; Si 0.21 3.10 -6.98; Co -2.86 4.42 -5.64; Co -0.66 -3.44 -6.93; N -0.73 -4.39 6.35; Ti 3.68 -2.91 6.29; Ti 3.68 2.90 6.31; Co 3.71 0.96 -6.91; Si 1.57 0.91 -7.78; N 2.21 -4.40 6.30; Co -1.94 -1.25 -7.80; Si -4.18 -1.29 -6.95; Co 2.45 -1.25 -7.81; Si -2.81 0.92 -7.76; N 0.73 -0.04 8.38; N -3.64 -4.41 6.37; Co 3.72 -3.44 -6.92; Ti -0.72 -1.48 8.47; N -2.20 -0.03 8.35; Co -1.94 3.15 -7.82; Si 1.57 -3.49 -7.78; Ti -0.69 1.43 8.52; Si -4.18 3.10 -6.96; Ti 2.20 1.45 8.37; Co 2.44 3.14 -7.83; N 0.74 2.90 8.36; N 0.74 -2.91 8.38; Si -2.80 -3.49 -7.77; Ti 2.24 -1.48 8.61; N 3.71 -0.04 8.32; N -2.21 -2.92 8.38; Si -0.63 0.08 -9.16; N -2.16 2.91 8.52; Co 0.26 -2.17 -9.09; Ti -3.65 1.43 8.52; Co 0.25 2.23 -9.12; Ti -0.68 -4.39 8.45; N 3.70 -2.91 8.33; Ti 2.19 -4.40 8.36; N 3.62 2.91 8.60; Ti -3.64 -1.47 9.01; Si 3.75 0.08 -9.12; Co 1.50 0.04 -9.96; Co -4.11 -2.17 -9.08; Si -0.61 4.44 -9.17; Co -4.13 2.23 -9.09; Ti -3.67 -4.39 8.55; Co -2.85 0.06 -9.91; Si -1.95 -2.13 -9.91; Si 2.40 -2.13 -9.92; Si -2.00 2.28 -9.98; Si 2.38 2.29 -9.99; Si 3.78 4.45 -9.15; Co -1.80 2.95 10.48; Co 1.52 4.38 -10.02; Si 1.93 0.73 10.88; Co -1.58 -1.42 10.97; Si -2.48 0.65 10.88; Co -2.84 4.39 -10.02; Co -0.69 1.02 -11.29; Co 2.83 -1.41 10.93; Co 2.87 2.95 10.61; Si 0.60 -1.49 11.45; Si 1.96 -3.59 10.87; Si -2.44 -3.53 10.86; Si 0.54 2.91 11.41; Co -0.65 -3.46 -11.29; Co 3.73 0.98 -11.22; Si -4.16 -1.26 -11.29; Co 3.76 -3.43 -11.23; Si -4.20 3.11 -11.37"}, "notes_on_the_results": {"doubts": ["r²SCAN gives CoSi moments here that are probably that functional's error, and which have moved its values at such interfaces by up to about 30%. So the other methods are the better guide.", "In r²SCAN, at the interface, the cell without the guest is magnetic, which may be an artefact."]}, "run_times": ["relaxations with the learned potential PET-MAD, which propose the guest's sites, 3 runs (128 to 168 atoms): 52 to 357 s each on 16 vCPUs (AMD EPYC).", "r²SCAN relaxation, 13 runs (128 to 168 atoms): 131 to 2,560 s each on 8 vCPUs (AMD EPYC, AMD EPYC 9755, Intel Xeon).", "r²SCAN single point, with a search for lower electronic states, in the DFT code, 2 runs (128 to 168 atoms): 32 to 67 s each on one H200.", "r²SCAN single point, with a search for lower electronic states, in the DFT code, 2 runs (128 to 168 atoms): 1,159 to 9,244 s each on 16 vCPUs (AMD EPYC, Intel Xeon).", "PBEsol stresses of the perfect crystal, for its lattice, in the DFT code (8 atoms): 11 s on 16 vCPUs (AMD EPYC).", "PBEsol single point, with a search for lower electronic states, in the DFT code (128 atoms): 388 s on 16 vCPUs (Intel Xeon).", "PBEsol single point, with a search for lower electronic states, in the DFT code, 3 runs (128 to 168 atoms): 19 to 31 s each on one H200.", "RPBE stresses of the perfect crystal, for its lattice, in the DFT code (8 atoms): 11 s on 16 vCPUs (AMD EPYC).", "RPBE single point, with a search for lower electronic states, in the DFT code (128 atoms): 301 s on 16 vCPUs (AMD EPYC).", "RPBE single point, with a search for lower electronic states, in the DFT code, 3 runs (128 to 168 atoms): 24 to 36 s each on one H100.", "r²SCAN single point, with a search for lower electronic states, in the DFT code, 7 runs (168 atoms): 872 to 2,975 s each on 32 vCPUs (AMD EPYC, Intel Xeon).", "PBEsol single point, with a search for lower electronic states, in the DFT code (168 atoms): 290 s on 32 vCPUs (Intel Xeon).", "RPBE single point, with a search for lower electronic states, in the DFT code (168 atoms): 693 s on 32 vCPUs (Intel Xeon).", "RPBE single point, with a search for lower electronic states, in the DFT code, 2 runs (168 atoms): 20 to 34 s each on one H200.", "r²SCAN relaxation (168 atoms): 33 s on one H200.", "r²SCAN relaxation, 3 runs (168 atoms): 1,691 to 3,597 s each on 16 vCPUs (Intel Xeon, Intel Xeon 6975P-C).", "r²SCAN relaxation (168 atoms): 36 s on one H100.", "r²SCAN single point, with a search for lower electronic states, in the DFT code, 2 runs (168 atoms): 75 to 76 s each on one H100.", "PBEsol single point, with a search for lower electronic states, in the DFT code, 2 runs (168 atoms): 31 to 41 s each on one H100."]}